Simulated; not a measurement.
{"formula": "HoHSe", "space_group": "P-6m2", "property": "effective masses", "method": {"name": "r²SCAN without spin–orbit coupling or phonons, as the bare bands' conductivity masses, averaged over each edge's carriers at 300 K", "program": "Our DFT code and BoltzTraP2 26.3.1", "known_error": "We have no test with 4f electrons in the core, and in our tests against HSE06 with spin–orbit coupling, r²SCAN's mean masses were 8% off for the electrons of 12 semiconductors and 13% off for the holes of nine, which were mostly too light."}, "notes": ["A carrier's mass is the harmonic mean over directions.", "The distance to the next band is the least at one k-point, among the states within 0.1 eV of the edge.", "Real 4f levels, which are left out, can lie within the gap, and then take the place of a band edge.", "The remaining notes are on the crystal's structure and ground state.", "Ho is calculated as trivalent, with its 4f electrons held in the core, so their moment and levels are left out. Its PAW file is pslibrary's, regenerated with an added f projector that was set by agreement with VASP.", "The gap in r²SCAN is usually too narrow, but the 4f levels that are left out, above all Pr's and Tb's, can really lie inside a wide gap, and make the real one narrower still."], "caution": "The crystal's structure or ground state is in some doubt; see the notes after the results.", "structure": {"cell": {"a": 3.803, "c": 3.885}, "sites": [["Ho", "1a", 0, 0, 0], ["H", "1c", "1/3", "2/3", 0], ["Se", "1f", "2/3", "1/3", 0.5]], "relaxed_in": "r²SCAN", "starting_structure": "a calculated one from the Materials Project"}, "values": {"electron_mass_mₑ": 0.26, "electron_masses_by_direction_mₑ": {"in the ab plane": 0.21, "along c": 0.56}, "electron_density_of_states_mass_mₑ": 0.29, "effective_density_of_conduction_states_at_300_K_per_cm3": 3.8e+18, "conduction_bottom_at": "Γ", "distance_to_the_next_conduction_band_eV": 1.99, "hole_mass_mₑ": 0.24, "hole_masses_by_direction_mₑ": {"in the ab plane": 0.17, "along c": 1.0}, "hole_density_of_states_mass_mₑ": 0.3, "effective_density_of_valence_states_at_300_K_per_cm3": 4.2e+18, "valence_top_at": "A", "distance_to_the_next_valence_band_eV": 1.02}, "ground_state": {"method": "r²SCAN", "program": "our DFT code", "energy_above_hull_meV_per_atom": 0, "magnetic_order_without_4f_moments": "none"}, "notes_on_the_results": {"notes": ["The remaining notes are on the crystal's structure and ground state.", "Learned potentials relaxed some other structures of this formula and put them higher, and DFT didn't calculate them, so one may still be lower."]}, "run_times": {"this_property": ["Our DFT code, r²SCAN single point with band energies, 6 runs (3 atoms, 6×6×6 k-mesh): from 6 s (bands at 96 k-points) to 6 s (bands at 320 k-points) on 4 vCPUs (AMD EPYC), summing to 36 s.", "BoltzTraP2, band interpolation and Boltzmann transport (3 atoms, 3 bands, 303 irreducible k-points): 73 s on 4 vCPUs (AMD EPYC).", "Together these used 7.3 vCPU-minutes."]}}